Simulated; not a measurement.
{"formula": "BiMn2O5", "space_group": "Pbam", "property": "the elastic constants, and the bulk, shear and Young's moduli, in a hybrid", "method": {"name": "small strains in a hybrid, starting from the crystal as relaxed in PBE0", "program": "dft", "run_in": "PBE0", "as_run": ["The DFT code strained the relaxed crystal in PBE0. Its stresses aren't corrected for its coarse k-mesh, since r²SCAN may not hold this insulator's state."], "by_quantity": ["bulk modulus: PBE0, Hill's mean"], "in_general": "The crystal is strained slightly along each independent direction, in the hybrid that relaxed it and its own magnetic order. Each cell's atoms are relaxed on a coarse k-mesh, and r²SCAN's change of stress on a fine one corrects for that, except in a magnetic or correlated insulator, or where a strain nearly closes r²SCAN's gap. The moduli are Hill's means at 0 K. The DFT code relaxes the crystal and each strained cell's atoms, and gives the stresses. Our own scripts combine them and fit the constants."}, "notes": ["The DFT code strained the relaxed crystal in PBE0. Its stresses aren't corrected for its coarse k-mesh, since r²SCAN may not hold this insulator's state."], "structure": {"cell": {"a": 7.603, "b": 8.511, "c": 5.73}, "sites": [["Bi", "4g", 0.1631, 0.3354, 0], ["Mn", "4e", 0, 0, 0.2604], ["Mn", "4h", 0.0922, 0.6493, 0.5], ["O", "4f", 0, 0.5, 0.2861], ["O", "4g", 0.1518, 0.0551, 0], ["O", "4h", 0.1415, 0.0735, 0.5], ["O", "8i", 0.1125, 0.8015, 0.2543]], "relaxed_in": "PBE0", "starting_structure": "a measured one from the Crystallography Open Database"}, "values": {"bulk_modulus_in_GPa": 141, "shear_modulus_in_GPa": 75, "Young's_modulus_in_GPa": 191}, "notes_on_the_results": {"notes": ["Elastic constants in GPa (atoms relaxed under strains of about 1%, x along a and y in the plane of a and b): C₁₁ = 155, C₁₂ = 105, C₁₃ = 77.4, C₂₂ = 311, C₂₃ = 119, C₃₃ = 290, C₄₄ = 81.9, C₅₅ = 79.5, C₆₆ = 71.9.", "A polycrystal, by Hill's mean: bulk modulus 141 GPa, shear modulus 74.9 GPa, Young's modulus 191 GPa, Poisson's ratio 0.27."]}, "run_times": {"this_calculation": ["PBE0 relaxation in a fixed cell for the elastic constants, 7 runs (64 atoms, 6 k-points, spin-polarised): from 1.7 min to 2.6 min (both of those: 6 steps) on 32 vCPUs (AMD EPYC), summing to 16 min."]}}